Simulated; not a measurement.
{"formula": "WMo2", "space_group": "Cmcm", "property": "relaxed structure and formation energy", "method": {"name": "r²SCAN", "program": "dft", "known_error": "On alloys and other crystals with few anions or none in our tests, it missed measured formation enthalpies by 0.05 eV per atom and volumes by 1.5% on average. Its competing phases and elements may have used any of our builds. Put on one zero, their energies agreed within 0.13 meV per atom in nine of ten, but about one magnetic run in fifty ended in another state."}, "notes": ["A learned potential took the relaxation's first steps, and DFT finished it. No distortion of lower symmetry was looked for, except any that an order of spins or orbitals brings, so the crystal may be unstable against one.", "The values with spin–orbit coupling rest on a further run, with no atom moved. All the others leave it out.", "The hull is built from a list of measured and predicted phases of these elements, in the same method. Most of those were relaxed by a learned potential and then loosely by DFT, which in a few left the potential's cell as it was.", "In our tests the cohesive energies of 22 transition metals missed by 0.4 eV per atom on average, and a compound carries its elements' errors in proportion.", "The states at the Fermi level are averaged over about 0.1 eV.", "A label such as Mo1 counts that element's sites, in the structure's order.", "The formation energy is relative to bcc W and bcc Mo."], "values": {"formation_energy_eV_per_atom": 0.004, "energy_above_hull_meV_per_atom": 9, "cohesive_energy_eV_per_atom": 6.41, "band_gap_eV": 0.0, "states_at_fermi_level_per_eV_per_atom": 0.53, "unenhanced_sommerfeld_coefficient_mJ_per_K2_per_mol_of_atoms": 1.24, "density_g_per_cm3": 13.22, "volume_Å3_per_atom": 15.73, "magnetic_order": "none", "formation_energy_with_spin_orbit_eV_per_atom": 0.012, "band_gap_with_spin_orbit_eV": 0.0, "states_at_fermi_level_with_spin_orbit_per_eV_per_atom": 0.52, "dimensions_of_bonding": 3, "is_polar": false, "nearest_neighbours_Å": {"Mo–Mo": 2.73, "W–Mo": 2.73}, "neighbours": {"W": "12 Mo (6 at 2.73 and 6 at 3.16 Å) and 2 W at 2.74 Å", "Mo1": "7 Mo (4 at 2.73, 2 at 2.74 and 1 at 3.16 Å) and 7 W (2 at 2.73 and 5 at 3.16 Å)", "Mo2": "5 W (4 at 2.73 and 1 at 3.16 Å) and 9 Mo (2 at 2.73, 2 at 2.74 and 5 at 3.16 Å)"}, "lowest_mixture_of_other_formulas": [{"formula": "WMo", "space_group": "Pm-3m", "share_of_atoms": 0.667, "formation_energy_eV_per_atom": -0.008, "structure_is_from": "OQMD"}, {"formula": "Mo", "share_of_atoms": 0.333}], "energy_above_that_mixture_meV_per_atom": 9}, "structure": {"cell": {"a": 4.463, "b": 9.471, "c": 4.466}, "sites": [["W", "4c", 0, 0.0836, 0.25], ["Mo", "4c", 0, 0.4168, 0.25], ["Mo", "4c", 0, 0.7503, 0.25]], "relaxed_in": "r²SCAN", "before_relaxation": {"source": "a calculated one from the Alexandria database", "space_group": "Cmcm", "cell": {"a": 4.484, "b": 9.51, "c": 4.488}, "sites": [["W", "4c", 0, 0.0835, 0.25], ["Mo", "4c", 0, 0.4168, 0.25], ["Mo", "4c", 0, 0.7503, 0.25]]}}, "notes_on_the_results": {"notes": ["Another structure of this formula, one from Alexandria in space group Cmcm too, lies 3 meV per atom below the crystal, which counts as a tie, and has nearly the same volume.", "No lower state came from starting with parallel spins."]}, "run_times": {"relaxation_and_ground_state": ["The learned potential PET-MAD, first guess at the structure, which DFT may not use (6 atoms): 9 s on 4 vCPUs (AMD EPYC).", "r²SCAN single point, 5 runs (6 atoms): from 9 s (96 k-points, spin-polarised) to 33 s (972 k-points) on 4 vCPUs (Intel Xeon), summing to 96 s.", "r²SCAN relaxation (6 atoms, 420 k-points, 6 steps): 23 s on 4 vCPUs (Intel Xeon).", "r²SCAN relaxation (6 atoms, 972 k-points, 4 steps): 13 s on 16 vCPUs (Intel Xeon).", "r²SCAN single point with band energies (6 atoms, 560 k-points, bands at 382 k-points): 8 s on 16 vCPUs (Intel Xeon).", "r²SCAN single point with density of states (6 atoms, 300 k-points, 2,400-point k-mesh for the density of states): 26 s on 4 vCPUs (Intel Xeon).", "r²SCAN+SOC single point with density of states (6 atoms, 300 k-points, 2,400-point k-mesh for the density of states): 24 s on 16 vCPUs (Intel Xeon).", "Together these used 22 vCPU-minutes."]}}